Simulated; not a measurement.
{"material": "amorphous Ni₅₀W₃₈B₁₂", "nominal_atomic_percent": {"B": 12.0, "Ni": 50.0, "W": 38.0}, "how_its_cells_were_made": "The learned potential PET-MAD-S 1.6 cooled 6 melts of about 100 atoms (starting temperature 4400 to 4500 K) at 120 K/ps, with its pressure corrected to DFT's, to 45% of their starting temperature, and then to 300 K in a few ps. VASP, in r²SCAN at one k-point, without spin, then relaxed each glass's atoms and volume at 0 K. So fast a quench leaves more disorder than a real glass has, and the composition may really crystallise or unmix.", "cell": "Number 2 of 6. One cell's values scatter about the glass's.", "atoms_in_the_cell": {"B": 12, "Ni": 50, "W": 38}, "structure": {"method": "A learned potential's quench, relaxed in r²SCAN by VASP.", "cubic_cell_side_angstrom": 10.647, "positions_angstrom": {"B": [[10.06, 10.07, 4.01], [4.9, 8.93, 5.77], [6.17, 3.28, 3.09], [8.46, 8.91, 0.95], [8.27, 9.7, 7.69], [2.61, 6.52, 0.43], [9.19, 1.92, 0.17], [5.62, 0.48, 9.2], [3.84, 5.92, 8.25], [4.96, 0.84, 7.53], [9.4, 0.21, 8.32], [7.8, 6.26, 9.07]], "Ni": [[8.75, 4.54, 9.8], [3.44, 10.06, 6.85], [5.98, 6.51, 8.25], [7.59, 4.72, 2.32], [7.19, 9.49, 6.0], [1.73, 10.59, 10.55], [4.85, 3.21, 4.55], [5.53, 2.62, 6.6], [10.28, 0.46, 10.04], [0.04, 8.9, 0.49], [0.94, 6.89, 1.43], [8.91, 3.12, 6.34], [4.07, 5.24, 0.74], [1.88, 8.26, 6.03], [8.57, 5.69, 6.7], [9.33, 0.01, 1.61], [0.19, 5.26, 10.44], [1.19, 7.33, 9.6], [3.52, 3.06, 10.44], [7.36, 2.67, 10.14], [2.5, 8.53, 0.61], [5.75, 3.5, 1.13], [4.06, 7.28, 9.72], [7.89, 7.8, 7.66], [2.7, 5.84, 2.59], [5.33, 2.44, 8.89], [0.0, 6.87, 6.7], [5.61, 9.01, 3.87], [9.05, 8.84, 9.52], [3.44, 9.95, 4.43], [1.76, 4.27, 1.04], [9.73, 6.6, 8.79], [5.42, 0.31, 5.6], [4.02, 7.6, 7.18], [8.68, 6.25, 4.28], [10.02, 5.54, 2.48], [10.49, 4.84, 5.4], [5.43, 1.28, 0.4], [0.89, 3.8, 3.26], [2.36, 8.2, 3.05], [4.89, 4.63, 9.21], [9.09, 3.74, 3.85], [9.54, 3.55, 1.29], [4.53, 9.67, 10.38], [9.33, 2.28, 8.65], [2.47, 9.14, 8.74], [2.39, 5.22, 9.48], [3.86, 9.84, 2.13], [3.17, 1.2, 1.29], [2.21, 1.64, 3.62]], "W": [[5.68, 9.27, 8.0], [9.87, 8.24, 2.8], [1.21, 10.44, 5.25], [2.71, 4.48, 4.76], [8.95, 6.68, 0.56], [6.7, 8.12, 10.22], [0.91, 6.61, 4.2], [7.71, 0.19, 10.07], [7.64, 1.95, 2.02], [6.38, 7.07, 5.61], [7.16, 4.1, 8.02], [7.27, 1.14, 7.58], [3.61, 3.39, 2.4], [7.24, 1.91, 4.74], [3.35, 0.92, 9.09], [7.07, 4.5, 5.06], [10.63, 4.43, 7.93], [10.07, 1.62, 3.64], [3.28, 1.67, 5.9], [9.31, 8.39, 5.4], [6.35, 9.9, 1.56], [6.47, 5.69, 0.26], [5.26, 5.51, 3.24], [0.81, 2.66, 5.77], [0.14, 9.0, 7.85], [1.01, 0.88, 7.76], [1.18, 10.19, 2.43], [9.41, 0.45, 6.06], [4.68, 7.59, 1.6], [7.85, 10.25, 3.71], [1.1, 2.83, 9.7], [2.1, 5.79, 6.85], [5.09, 1.1, 3.16], [0.72, 1.9, 1.42], [3.77, 7.1, 4.69], [2.89, 3.37, 7.79], [7.28, 7.5, 2.57], [4.87, 5.08, 6.43]]}}, "density": {"method": "The volume that VASP's r²SCAN gave after the learned potential's quench.", "known_error": "Against 31 measured amorphous metals it was 3% high on average, and its root-mean-square error in a change was 9%.", "g_per_cm3": 13.8}, "resistivity": {"method": "Calculated by the Kubo–Greenwood formula, in r²SCAN without spin, by our plane-wave PAW DFT code, at 500 eV on a shifted 3×3×3 mesh. The formula's delta function is broadened to a half-width of 0.1 eV at 1/e of its height. The conductivity is averaged over the axes. The structure is VASP's relaxed one, with no thermal motion, so the temperature enters only by the Fermi function. Spin–orbit coupling, localisation beyond the cell, and a real sample's impurities, voids and surfaces are left out.", "known_error": "It narrowly missed our bar on 93 measured amorphous metals with under 40% of Mn, Fe and Co. It was about 10% low on average, and the root-mean-square error of the logarithm was 26% (32% among films), against 53% for one constant. By a split made afterwards, the 71 that are based on transition metals give 21% against 28%, with 83% of clearly different pairs in the right order, where our bar is 85%. All ten that measure over 300 µΩ cm came out at 0.4 to 0.7 of that. Only one of the 93 held nitrogen, and none was a boride or phosphide of an early transition metal.", "at_300_k_microohm_cm": 141.0, "at_other_broadenings_microohm_cm": {"0.05 eV": 143.0, "0.2 eV": 141.0, "0.4 eV": 136.0}, "notes_on_the_results": {"cautions": ["Among the checked alloys that were calculated at 100 to 200 µΩ cm, one constant did as well as this method (22%), so a small difference from another such alloy may not be real."]}}, "density_of_states": {"method": "Our sums over the same levels, in r²SCAN without spin, by our plane-wave PAW DFT code, each broadened by exp(−x²/s²) with s = 0.15 eV, and counting both spins.", "known_error": "It wasn't checked against measurements. A measured Sommerfeld coefficient is larger than the bare one, by the electrons' coupling to vibrations and spins.", "at_the_fermi_level_per_ev_and_atom": 0.76}, "run_times": ["r²SCAN ground state and Kubo–Greenwood sums in our DFT code (100 atoms): 198 s on 16 vCPUs (AMD EPYC)."]}